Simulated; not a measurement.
{"formula": "LiAl2PN4", "space_group": "I-42m", "property": "relaxed structure and formation energy", "method": {"name": "r²SCAN", "program": "dft", "known_error": "On compounds other than oxides and halides in our tests, it missed measured formation enthalpies by 0.06 eV per atom and volumes by 1.6% on average. Its competing phases and elements may have used any of our builds. Put on one zero, their energies agreed within 0.13 meV per atom in nine of ten, but about one magnetic run in fifty ended in another state."}, "notes": ["A learned potential took the relaxation's first steps, and DFT finished it. No distortion of lower symmetry was looked for, except any that an order of spins or orbitals brings, so the crystal may be unstable against one.", "The hull is built from a list of measured and predicted phases of these elements, in the same method. Most of those were relaxed by a learned potential and then loosely by DFT, which in a few left the potential's cell as it was.", "The formation energy is relative to bcc Li, fcc Al, black P (measured enthalpies usually start from red P or else from white P, which lies higher) and N₂ molecules.", "Our list of phases has no other structure of this formula, so none was compared.", "The gap in r²SCAN is typically 20 to 30% too narrow, by our tests."], "structure": {"cell": {"a": 4.465, "c": 7.878}, "sites": [["Li", "2a", 0, 0, 0], ["Al", "4d", 0, 0.5, 0.25], ["P", "2b", 0, 0, 0.5], ["N", "8i", 0.2121, 0.2121, 0.3778]], "relaxed_in": "r²SCAN", "before_relaxation": {"source": "a calculated one from the Alexandria database", "space_group": "I-42m", "cell": {"a": 4.504, "c": 7.911}, "sites": [["Li", "2a", 0, 0, 0], ["Al", "4d", 0, 0.5, 0.25], ["P", "2b", 0, 0, 0.5], ["N", "8i", 0.2117, 0.2117, 0.3777]]}}, "values": {"formation_energy_eV_per_atom": -1.295, "energy_above_hull_meV_per_atom": 3, "cohesive_energy_eV_per_atom": 5.21, "band_gap_eV": 3.67, "gap_is_direct": false, "least_direct_gap_eV": 4.42, "density_g_per_cm3": 3.13, "volume_Å3_per_atom": 9.82, "magnetic_order": "none", "dimensions_of_bonding": 3, "is_polar": false, "nearest_neighbours_Å": {"P–N": 1.65, "Al–N": 1.89, "Li–N": 2.06}, "neighbours": {"Li": "4 N at 2.06 Å [LiN₄ tetrahedron, angles 103 to 124°]", "Al": "4 N at 1.89 Å [AlN₄ tetrahedron, angles 107 to 116°]", "P": "4 N at 1.65 Å", "N": "1 P at 1.65 Å, 2 Al at 1.89 Å and 1 Li at 2.06 Å"}, "shortest_distances_of_other_pairs_Å": {"Li–Al": 2.98, "Al–Al": 3.16}, "lowest_mixture_of_other_formulas": [{"formula": "AlN", "space_group": "P6_3mc", "share_of_atoms": 0.5, "formation_energy_eV_per_atom": -1.631, "structure_is_from": "the Materials Project"}, {"formula": "LiPN2", "space_group": "I-42d", "share_of_atoms": 0.5, "formation_energy_eV_per_atom": -0.965, "structure_is_from": "the Materials Project"}], "energy_above_that_mixture_meV_per_atom": 3}, "notes_on_the_results": {"notes": ["Through its 4 N, Li shares corners with 8 Al and 4 P. Through its 4 N, Al shares corners with 4 Li, 4 Al (Al–N–Al 114°) and 4 P. Through its 4 N, P shares corners with 4 Li and 8 Al.", "No moments survive from a start with parallel spins.", "The band gap is indirect, from a point near k = (0.6, 0, 0) to Γ. The least direct gap lies at Γ. Here k is in the reciprocal axes of the conventional cell."]}, "run_times": {"relaxation_and_ground_state": ["The learned potential PET-MAD, first guess at the structure, which DFT may not use (8 atoms): 11 s on 4 vCPUs (AMD EPYC).", "r²SCAN single point, 2 runs (8 atoms): 6 s (5×5×5 k-mesh, spin-polarised) and 10 s (600 k-points) on 4 vCPUs (Intel Xeon).", "r²SCAN relaxation (8 atoms, 5×5×5 k-mesh, 5 steps): 5 s on 4 vCPUs (Intel Xeon).", "r²SCAN single point with band energies, 3 runs (8 atoms, 5×5×5 k-mesh): from 7 s (bands at 20 k-points) to 10 s (bands at 95 k-points) on 4 vCPUs (Intel Xeon), summing to 24 s.", "Together these used 3.7 vCPU-minutes."]}}